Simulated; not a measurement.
{"formula": "AcUS4", "space_group": "C2/c", "property": "refractive index and optical absorption", "method": {"name": "r²SCAN+rVV10 by independent particles, moved to HSE06's gap, without excitons, local fields, phonons or spin–orbit coupling", "program": "dft", "known_error": "We have no test on magnets, and in our tests on 54 other crystals with direct gaps over 1.2 eV, it missed the refractive index measured below the gap by 3% on average."}, "notes": ["Spin–orbit coupling, which is left out, splits a partly filled f shell, and may change the gap and this spectrum markedly.", "The onsets share the error of HSE06's gap. We have no test on such magnets, and in our tests on four magnetic dioxides of actinides HSE06 missed the measured gap by 0.3 eV on average.", "The remaining notes are on the crystal's structure and ground state.", "A partly filled 5f shell has several states in r²SCAN, and a calculation can end in one that is up to 0.1 eV per atom above the lowest, with another gap and another ranking of the magnetic orders.", "The ground state's moments on uranium are the spins alone, without the orbital moments that spin–orbit coupling brings. The real moments on uranium, and their order, may be quite different, or they may vanish.", "r²SCAN puts the filled 5f levels of uranium too high and the empty ones too low, so the real gap may be much wider than r²SCAN's.", "With spin–orbit coupling a gap in r²SCAN+rVV10 is usually too narrow, so it needn't be nearer the real one than the gap without.", "r²SCAN+rVV10 can choose the wrong magnetic order, or give one to a crystal that really has none."], "caution": "Some of these results are doubtful; see the notes after them.", "values": {"refractive_index_at_long_wavelengths": 2.58, "electronic_permittivity": 6.64, "refractive_index_at_589_nm": 2.78, "refractive_index_at_589_nm_by_polarisation": {"perpendicular to the ab plane": 2.61, "along b": 2.76, "along a": 2.97}, "birefringence_at_long_wavelengths": 0.304, "birefringence_at_589_nm": 0.359, "abbe_number": null, "onset_of_direct_absorption_at_1_per_μm_eV": 2.48, "onset_above_band_gap_eV": 0.12, "onset_of_direct_absorption_at_10_per_μm_eV": 3.1, "direct_absorption_at_589_nm_per_μm": 0, "efficiency_of_an_ideal_solar_cell_0.5_μm_thick_by_direct_absorption_percent": 10.4}, "structure": {"cell": {"a": 14.41, "b": 6.713, "c": 6.959, "beta": 109.99}, "sites": [["Ac", "4e", 0, 0.2136, 0.25], ["U", "4c", 0.25, 0.25, 0], ["S", "8f", 0.1002, 0.432, 0.9867], ["S", "8f", 0.1555, 0.0447, 0.6467]], "relaxed_in": "r²SCAN+rVV10", "starting_structure": "a calculated one from the Alexandria database"}, "ground_state": {"method": "r²SCAN+rVV10", "program": "dft", "energy_above_hull_meV_per_atom": 122, "magnetic_order": "antiferromagnetic"}, "notes_on_the_results": {"notes": ["Every transition is moved up by 1.33 eV, which makes the least direct gap 2.36 eV, as in HSE06. That is also its band gap.", "The transition across r²SCAN+rVV10's least direct gap is forbidden or nearly so: its Kane energy 2|p|²/m is under 0.01 eV. The first transition at that point whose mean Kane energy is 1 eV or more lies 1.45 eV higher.", "Some polarisation reaches 1 per μm at 2.47 eV, and at 2.86 eV all of them do, a spread of 0.39 eV. The first polarisation lies along b and the last at 41° from a, 90° apart. In between, the strongest absorption falls back to 1.0 per μm, at 2.73 eV.", "Up to 9 eV, the mean ε₂, smoothed by 0.1 eV, has peaks of 8.2 at 3.9 eV and 7.3 at 6.2 eV.", "The mean index rises by 0.1547 from 656 to 486 nm, for an Abbe number of 11.5, which doesn't count, since the crystal absorbs at or near those wavelengths.", "Sunlight (AM1.5G) offers 8.1 mA/cm² above the band gap of 2.36 eV, of which a film 500 nm thick on a mirror, with no reflection at its front, absorbs 5.5. With only the radiative loss of a perfect absorber with that gap, a film's efficiency would be 10.4%. That is as uncertain as the absorption near the edge.", "The shift exceeds the gap that it corrects, so the strength of the absorption near the edge is uncertain. Where that absorption is strong, the index is uncertain too, even at long wavelengths. In a magnet one shift for all transitions is crude, and those within an ion's own shell, which colour many such crystals, are missing. With uranium, spin–orbit coupling could lower the edge by anything from almost nothing to about 1.2 eV, and no value from this spectrum is corrected for that. If p, d or f levels of uranium form a band edge, spin–orbit coupling mixes them, which can brighten a weak or forbidden transition, though not one that parity forbids, and can shrink the spread between polarisations. r²SCAN+rVV10 misplaces the f levels of uranium, so the transitions from or to them are unreliable."]}, "run_times": {"this_property": ["HSE06 single point with band energies, 2 runs (24 atoms, 9 k-points, bands at 3 k-points, spin-polarised): 9.7 to 13 min each on 32 vCPUs (Intel Xeon).", "PBEsol+U single point, 2 runs (24 atoms, 9 k-points, spin-polarised): 47 s to 2.2 min each on 4 vCPUs (Intel Xeon).", "PBEsol+U search for the lowest filling of the orbitals (24 atoms, 9 k-points, spin-polarised, light settings): 88 s on 4 vCPUs (Intel Xeon).", "r²SCAN+rVV10 single point with independent-particle optics, 2 runs (24 atoms, 64 k-points, spin-polarised): 3.8 min (1 k-point for the optics, 133 empty bands) and 93 min (210 empty bands, k·p interpolation between the k-points) on 16 vCPUs (Intel Xeon).", "Together these used 38 vCPU-hours."]}}